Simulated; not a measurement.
{"material": "amorphous Si₆₈Ca₂₆B₆ oxynitride with 45% N", "nominal_atomic_percent": {"B": 2.5, "Ca": 10.85, "N": 26.22, "O": 32.04, "Si": 28.38}, "how_its_cells_were_made": "The learned potential PET-MAD-S 1.6 cooled 6 melts of about 101 atoms (starting temperature 3800 to 4400 K) at 100 to 120 K/ps, with its pressure corrected to DFT's, to 45% of their starting temperature, and then to 300 K in a few ps. VASP, in r²SCAN+rVV10 without spin, then relaxed each glass's atoms and volume at 0 K. Springs kept the hot anions from pairing. So fast a quench leaves more disorder than a real glass has, and the composition may really crystallise or unmix.", "caution": "Some of these results are doubtful; see the notes after them.", "cell": "Number 3 of 6. One cell's values scatter about the glass's.", "atoms_in_the_cell": {"B": 3, "Ca": 11, "N": 27, "O": 33, "Si": 29}, "structure": {"method": "A learned potential's quench, last relaxed in r²SCAN+rVV10 by our DFT code.", "cubic_cell_side_angstrom": 10.916, "positions_angstrom": {"B": [[9.86, 10.72, 2.46], [9.34, 4.51, 1.61], [10.1, 5.81, 8.85]], "Ca": [[7.8, 2.01, 1.55], [3.06, 10.21, 7.71], [9.5, 7.63, 1.85], [9.38, 9.89, 7.81], [2.15, 3.85, 2.02], [1.75, 6.93, 10.57], [8.95, 4.0, 6.81], [5.69, 1.53, 7.94], [1.51, 8.71, 4.08], [5.67, 7.82, 0.01], [6.48, 5.33, 8.31]], "N": [[2.61, 7.79, 8.37], [2.45, 9.92, 2.38], [1.24, 0.06, 0.02], [3.81, 5.11, 3.06], [0.89, 4.58, 10.76], [5.24, 2.77, 10.0], [3.85, 3.07, 6.53], [5.61, 1.48, 5.34], [10.03, 9.57, 3.12], [0.58, 7.96, 6.23], [2.45, 2.35, 10.33], [9.4, 1.39, 7.12], [5.9, 3.84, 1.74], [10.69, 2.29, 9.52], [8.97, 7.82, 4.94], [0.29, 6.73, 3.59], [5.48, 7.74, 8.54], [9.37, 4.7, 9.09], [1.16, 3.68, 4.27], [7.98, 10.81, 4.72], [3.53, 7.4, 1.12], [10.91, 6.8, 8.7], [3.99, 0.89, 0.98], [8.37, 5.48, 1.82], [6.87, 0.26, 0.36], [10.43, 5.23, 5.46], [3.95, 7.91, 3.55]], "O": [[2.75, 4.49, 8.65], [5.91, 6.58, 2.09], [6.12, 0.71, 2.82], [9.64, 0.85, 1.82], [0.51, 9.32, 8.81], [4.01, 0.54, 9.16], [10.07, 10.3, 5.7], [6.23, 7.36, 5.04], [4.03, 2.65, 3.6], [3.57, 4.58, 0.2], [0.22, 8.38, 0.43], [2.44, 1.29, 4.99], [10.61, 1.46, 4.49], [5.39, 9.83, 4.57], [7.82, 8.55, 0.52], [9.32, 3.55, 0.58], [6.15, 4.01, 4.39], [4.42, 5.75, 7.26], [9.51, 10.27, 10.27], [7.36, 9.73, 9.1], [2.1, 5.22, 6.33], [10.44, 4.33, 2.44], [7.85, 6.02, 6.72], [5.44, 10.27, 7.36], [1.58, 1.59, 2.46], [1.21, 0.9, 8.18], [4.01, 8.22, 6.21], [5.1, 9.47, 1.58], [6.18, 5.34, 10.74], [7.52, 8.66, 6.93], [8.22, 2.45, 4.99], [6.77, 3.39, 6.97], [0.45, 3.2, 6.98]], "Si": [[6.31, 0.21, 4.39], [9.16, 9.52, 4.59], [0.15, 9.68, 10.43], [2.32, 0.37, 1.46], [10.8, 1.89, 7.84], [10.35, 3.82, 10.21], [9.25, 1.01, 5.44], [6.77, 5.35, 1.47], [4.94, 8.31, 4.86], [3.92, 2.13, 5.17], [4.03, 1.62, 10.33], [4.97, 3.95, 3.24], [7.62, 7.36, 5.9], [6.67, 2.87, 5.44], [2.33, 4.01, 10.1], [1.18, 1.92, 4.06], [0.06, 5.07, 3.78], [7.88, 9.97, 10.67], [10.53, 7.0, 5.23], [4.23, 6.58, 2.47], [0.9, 4.27, 5.88], [4.07, 7.36, 7.66], [0.98, 7.86, 7.86], [1.19, 1.36, 9.83], [3.64, 8.83, 2.08], [6.31, 9.11, 7.99], [3.34, 4.51, 7.13], [5.52, 0.12, 1.38], [5.15, 4.02, 0.14]]}}, "density": {"method": "The volume that VASP's r²SCAN+rVV10 gave after the learned potential's quench.", "known_error": "It was 4% from the measured density (root mean square) in 45 oxide glasses and dense films.", "g_per_cm3": 2.8}, "thermal_conductivity": {"method": "Calculated by the harmonic theory of Allen and Feldman, in r²SCAN+rVV10 without spin, by our plane-wave PAW DFT code. That relaxed the cell's atoms again at its volume, to 0.003 eV/Å, and found its force constants by perturbation theory, at 500 eV and Γ. They were interpolated to 4×4×4 wavevectors, with the long-ranged forces of the Born charges. A mode's diffusivity sums its couplings to the others by the heat flux, and we gave that sum's delta function a Gaussian's standard deviation of 1.5 meV, which is four spacings of the lower half of the modes. The modes have Bose–Einstein statistics, and the structure is frozen at every temperature. Anharmonicity, the long free paths of sound waves, any electrons' heat and a film's interfaces are left out.", "known_error": "It usually reads low, and it failed its check on films. For about 55 bulk oxide glasses at room temperature, it gave a median 0.8 of the measured value, and 0.65 to 1.1 for eight in ten. About a quarter of those were measured as diffusivities, which we multiplied by our own heat capacities. For 19 oxide and nitride films the median was 0.8 too, but that range was 0.5 to 1.6, and it predicted the changes between one laboratory's films no better than assuming none. In–Zn and In–Ga–Zn oxides read 0.45 to 0.75, and no oxide of Hf or Zr could be checked. Other temperatures are nearly unchecked, and the cold values can be much lower still, as Si₃N₄'s was at 100 K.", "at_300_k_w_per_m_k": 0.972, "along_x_y_and_z_at_300_k_w_per_m_k": [0.982, 0.938, 0.996], "by_temperature_w_per_m_k": {"100 K": 0.436, "150 K": 0.64, "200 K": 0.787, "250 K": 0.893, "300 K": 0.972, "400 K": 1.08, "500 K": 1.14, "600 K": 1.18}}, "dielectric_response": {"method": "Perturbation theory in r²SCAN+rVV10 by our DFT code, on a shifted 2×2×2 mesh, with the ions' part from the harmonic modes at Γ. One soft mode can dominate that part in a cell.", "known_error": "These weren't themselves checked against measurements. In 356 oxide cells both constants were a median 2% above those of a method in VASP, whose static constant erred by about 25% against measured oxides. That one was 1.6 to 1.8 times too high for five of nine films with much La or Zr, and only 0.4 to 0.6 of the four highest measured constants, those of Nb₂O₅, SrTa₂O₆, LaLuO₃ and a bismuth borate.", "electronic_dielectric_constant": 3.17, "static_dielectric_constant": 7.97, "mean_born_charges_e": {"B": 1.76, "Ca": 2.41, "N": -2.2, "O": -1.92, "Si": 3.14}}, "notes_on_the_results": {"caution": ["In this cell, as last relaxed in r²SCAN+rVV10 by our DFT code, boron has only two neighbours within 2 Å at 2 of 3 sites. The learned potential's fast quench often leaves such atoms, which a real glass needn't have. In r²SCAN+rVV10, cells with them typically have a harmonic mode at 1,800 to 2,100 cm⁻¹, which cells without them lack."]}, "run_times": ["r²SCAN+rVV10 relaxation, perturbation theory with a field and Allen–Feldman sums in our DFT code (103 atoms): 498 s on 16 vCPUs (AMD EPYC)."]}